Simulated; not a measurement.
{"formula": "CrAs", "space_group": "P6_3/mmc", "property": "relaxed structure and ground state", "method": {"name": "r²SCAN0", "program": "dft", "in_general": "The crystal is relaxed with density functional theory in a plane-wave PAW code, using r²SCAN0, a hybrid of r²SCAN with a quarter of exact exchange, with spin. DFT starts from a learned potential's guess (PET-MAD or PET-OMat) where that lies near the starting structure, and from the starting structure too where the guess goes far. A few collinear magnetic orders are tried wherever a moment survives, and the relaxation keeps the starting symmetry unless such an order lowers it. All this is at 0 K, for perfectly ordered crystals, without zero-point energy, spin–orbit coupling, a Hubbard U or long-range dispersion forces. Here r²SCAN relaxes each crystal first and searches its magnetic orders. r²SCAN0 then relaxes it again on a coarser k-mesh, and its energy is corrected to the usual mesh by the change that r²SCAN shows between the two. In HSE06, where we tested it, that leaves an error of about 2 meV per atom in an insulator, and up to 20 in a metal. Where both functionals give a crystal no moments and a gap of over 0.15 eV, and r²SCAN shows that the coarser mesh displaces its structure, that is corrected in the same way."}, "caution": "Some of these results are doubtful; see the notes after them.", "structure": {"cell": {"a": 3.754, "c": 5.615}, "sites": [["Cr", "2a", 0, 0, 0], ["As", "2c", "1/3", "2/3", 0.25]], "relaxed_in": "r²SCAN0", "starting_structure": "a measured one from the Crystallography Open Database", "before_relaxation": {"space_group": "Pnma", "cell": {"a": 5.741, "b": 3.486, "c": 6.222}, "sites": [["Cr", "4c", 0.01, 0.25, 0.19], ["As", "4c", 0.2, 0.25, 0.58]]}}, "values": {"volume_Å3_per_atom": 17.13, "density_g_per_cm3": 6.15, "formation_energy_eV_per_atom": -0.475, "band_gap_eV": 0.0, "magnetic_order": "antiferromagnetic", "net_spin_moment_μB_per_formula_unit": 0.0, "largest_atomic_spin_moment_μB": 3.19}, "measured": ["The calculation began from the structure of COD 9008929 (Wyckoff, Crystal Structures, volume 1, 1963)."], "notes_on_the_results": {"notes": ["Relaxed CrAs: space group P6_3/mmc, 4 atoms in the primitive cell, 17.13 Å³ per atom, 6.15 g/cm³", "The crystal began in space group Pnma with 8 atoms in the primitive cell, and ended within 0.03 Å of this higher symmetry.", "Neighbours: Cr has 6 As at 2.58 Å and 2 Cr at 2.81 Å [CrAs₆ octahedron, angles 87 to 93°]. As has 6 Cr at 2.58 Å.", "Formation energy: −0.475 eV per atom, from antiferromagnetic bcc Cr (space group Im-3m) and grey As (space group R-3m).", "Magnetism: undecided, since r²SCAN0 can't rank its best parallel and opposed orders. The results here are for the one that is antiferromagnetic, with no net moment. Spins are opposed in all of the Cr–Cr pairs at 2.81 Å and in none at 3.74 Å. The spins form alternating (001) layers, 2.8 Å apart. The moments within atomic spheres, whose radii are about 0.4 of each atom's shortest bond and so grow with it, are Cr ±3.19 μB. r²SCAN searched the magnetic orders from 26 collinear starts, and its best with opposed spins was then relaxed in r²SCAN0, as were parallel spins. In r²SCAN0 it lies 16.9 meV per Cr below them, give or take 40 on these k-meshes, which is too little to rank them. The order that can't be ranked against this one has a net moment. So that difference isn't given as the energy between orders. In r²SCAN itself, the best order with opposed spins lies 25 meV per Cr below parallel spins.", "r²SCAN0 began from r²SCAN's result, and ran on a coarser k-mesh. r²SCAN makes this crystal a metal, unlike r²SCAN0, so it can't correct the energy for that mesh, which may leave it off by a few meV per atom.", "r²SCAN had relaxed the crystal to 16.71 Å³ per atom.", "The first relaxation, in r²SCAN, raised the symmetry, so r²SCAN0 was also started from the starting structure. That start ended within 20 meV per atom of the first, which is too near to rank them on these k-meshes. The first one's result is given.", "Band gap (r²SCAN0): none, as the valence and conduction bands overlap, by at least 0.62 eV. The run keeps the crystal's symmetry, so it would miss a gap that needs orbitals or charges to order."]}, "run_times": {"this_calculation": ["r²SCAN single point, 35 runs (8 atoms): from 8 s (90 k-points, spin-polarised) to 34 s (240 k-points, spin-polarised, light settings) on 4 vCPUs, summing to 8.9 min.", "r²SCAN single point, 32 runs (spin-polarised): from 6 s (16 atoms, 120 k-points, light settings) to 51 s (16 atoms, 5×5×5 k-mesh, light settings) on 16 vCPUs, summing to 8.2 min.", "r²SCAN relaxation, 12 runs (spin-polarised): from 18 s (8 atoms, 300 k-points, 5 steps) to 54 s (16 atoms, 160 k-points, 6 steps) on 16 vCPUs, summing to 5.5 min.", "r²SCAN0 single point (8 atoms, 108 k-points, spin-polarised): 40 s on 16 vCPUs (AMD EPYC).", "r²SCAN0 single point, 11 runs (spin-polarised): from 91 s (4 atoms, 245 k-points) to 7.3 min (8 atoms, 108 k-points) on 16 vCPUs, summing to 44 min.", "r²SCAN0 relaxation (8 atoms, 108 k-points, spin-polarised, 5 steps): 2.0 min on 16 vCPUs (AMD EPYC).", "r²SCAN0 relaxation, 6 runs (8 atoms, 108 k-points, spin-polarised): from 5.6 min (4 steps) to 24 min (8 steps) on 16 vCPUs, summing to 75 min.", "r²SCAN single point with band energies (4 atoms, 3,000 k-points, bands at 809 k-points, spin-polarised): 24 s on 16 vCPUs (Intel Xeon).", "Together these used 37 vCPU-hours."]}}